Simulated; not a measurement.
{"formula": "NaCa3Mg3FeSi8O24", "space_group": "P2", "property": "Bader charges", "method": {"name": "r²SCAN+U (U = 2.5 eV on Fe), with Bader's analysis of the density", "program": "our DFT code", "known_error": "In our tests on over 100 crystals, our DFT code's and VASP's mean charges of an element differed by 0.01 e in the median, and by about 0.3 e at most, in perchlorates, where our DFT code's match a calculation with all the electrons."}, "notes": ["Sites are numbered by element in the order of the structure's list, and are given only where an element's atoms differ by 0.05 e or more.", "A Bader charge is not an oxidation state: in a salt it's usually smaller, and in an alloy it also counts how the atoms share the space.", "Our own script averages the atoms' charges, and gives any maximum of the density on a bond between two like atoms of a non-metal or metalloid to those atoms.", "The remaining notes are on the crystal's structure and ground state.", "In our tests on oxides, the gap in r²SCAN with a U missed measured ones by 0.5 eV on average, and was about as often too wide as too narrow.", "r²SCAN+U can choose the wrong magnetic order, or give one to a crystal that really has none."], "caution": "The crystal's structure or ground state is in some doubt; see the notes after the results.", "values": {"mean_charges_e": {"Na": 0.89, "Ca": 1.63, "Mg": 1.77, "Fe": 2.01, "Si": 3.32, "O": -1.65}, "charges_of_unlike_sites_e": {"O1": -1.7, "O2": -1.7, "O3": -1.65, "O4": -1.65, "O5": -1.67, "O6": -1.59, "O7": -1.67, "O8": -1.62, "O9": -1.65, "O10": -1.55, "O11": -1.7, "O12": -1.7}, "mean_basin_volumes_Å3": {"Na": 8.0, "Ca": 11.6, "Mg": 4.5, "Fe": 7.6, "Si": 2.8, "O": 14.6}}, "structure": {"cell": {"a": 5.268, "b": 8.883, "c": 9.68, "beta": 105.13}, "sites": [["Na", "1a", 0, -0.0006, 0], ["Ca", "1b", 0, 0.8972, 0.5], ["Ca", "1c", 0.5, 0.394, 0], ["Ca", "1d", 0.5, 0.495, 0.5], ["Mg", "1a", 0, 0.6047, 0], ["Mg", "1b", 0, 0.2868, 0.5], ["Mg", "1d", 0.5, 0.1058, 0.5], ["Fe", "1c", 0.5, 0.7996, 0], ["Si", "2e", 0.1942, 0.288, 0.2118], ["Si", "2e", 0.1948, 0.605, 0.713], ["Si", "2e", 0.304, 0.1041, 0.7879], ["Si", "2e", 0.3075, 0.7913, 0.2863], ["O", "2e", 0.1019, 0.6809, 0.3488], ["O", "2e", 0.1017, 0.2126, 0.851], ["O", "2e", 0.2048, 0.4474, 0.1378], ["O", "2e", 0.2077, 0.4465, 0.6396], ["O", "2e", 0.2221, 0.1074, 0.6162], ["O", "2e", 0.232, 0.7801, 0.1144], ["O", "2e", 0.2765, 0.2838, 0.3839], ["O", "2e", 0.281, 0.6144, 0.8854], ["O", "2e", 0.2917, 0.9483, 0.3612], ["O", "2e", 0.2992, 0.9421, 0.8604], ["O", "2e", 0.3961, 0.7147, 0.6473], ["O", "2e", 0.4044, 0.1834, 0.1491]], "relaxed_in": "r²SCAN+U (U = 2.5 eV on Fe)", "starting_structure": "a calculated one from the Materials Project"}, "ground_state": {"method": "r²SCAN+U", "program": "our DFT code", "energy_above_hull_meV_per_atom": 0, "magnetic_order": "ferromagnetic", "kind_of_order_is_decided_in_this_method": false}, "notes_on_the_results": {"notes": ["The remaining notes are on the crystal's structure and ground state.", "The magnetic order is undecided, since the lowest states are too close to rank with confidence.", "The gap depends on the order: in r²SCAN+U and on the same k-points, another state, with opposed spins and no net moment, has a gap that is 0.09 eV wider."]}, "run_times": {"this_property": ["Our DFT code, r²SCAN+U single point with Bader charges (40 atoms, 112 k-points, spin-polarised): 58 s on 16 vCPUs (AMD EPYC)."]}}